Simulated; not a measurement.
{"formula": "Ba3MnSb2O9", "space_group": "P-3m1", "property": "refractive index and optical absorption", "method": {"name": "r²SCAN+U by independent particles, moved to HSE06's gap, without excitons, local fields, phonons or spin–orbit coupling", "program": "dft", "known_error": "We have no test on magnets, and in our tests on 54 other crystals with direct gaps over 1.2 eV, it missed the refractive index measured below the gap by 3% on average."}, "notes": ["HSE06 can hold up moments and open a false gap in a compound that is really a metal, as many with one d electron or a mixed valence are.", "The onsets share the error of HSE06's gap. In our tests on eight chalcogenides of divalent manganese, HSE06 missed the measured gap by 0.3 eV on average, and was about 1 eV too narrow in the one oxide.", "The remaining notes are on the crystal's structure and ground state.", "A non-collinear magnetic order, of which none was calculated, may be lower.", "In our tests on oxides of divalent Mn or Ni, the gap in r²SCAN with a U was mostly too narrow, by up to 1.8 eV.", "r²SCAN+U can choose the wrong magnetic order, or give one to a crystal that really has none."], "caution": "Some of these results are doubtful; see the notes after them.", "values": {"refractive_index_at_long_wavelengths": 2.1, "electronic_permittivity": 4.42, "refractive_index_at_589_nm": 2.17, "refractive_index_at_589_nm_by_polarisation": {"across c": 2.13, "along c": 2.25}, "birefringence_at_long_wavelengths": 0.042, "birefringence_at_589_nm": 0.159, "abbe_number": null, "onset_of_direct_absorption_at_1_per_μm_eV": 1.59, "onset_above_band_gap_eV": 0.88, "onset_of_direct_absorption_at_10_per_μm_eV": 3.5, "direct_absorption_at_589_nm_per_μm": 1.9, "efficiency_of_an_ideal_solar_cell_0.5_μm_thick_by_direct_absorption_percent": 10.8}, "structure": {"cell": {"a": 5.817, "c": 7.161}, "sites": [["Ba", "1a", 0, 0, 0], ["Ba", "2d", "1/3", "2/3", 0.3432], ["Mn", "1b", 0, 0, 0.5], ["Sb", "2d", "1/3", "2/3", 0.8299], ["O", "3e", 0.5, 0, 0], ["O", "6i", 0.172, 0.828, 0.6796]], "relaxed_in": "r²SCAN+U (U = 1.7 eV on Mn)", "starting_structure": "a calculated one from the Alexandria database"}, "ground_state": {"method": "r²SCAN+U", "program": "dft", "energy_above_hull_meV_per_atom": 0, "magnetic_order": "antiferromagnetic"}, "notes_on_the_results": {"notes": ["Every transition is moved up by 0.69 eV, which makes the least direct gap 0.95 eV, as in HSE06. The band gap in HSE06 is 0.71 eV, and without phonons nothing is absorbed between the two.", "The transition across r²SCAN+U's least direct gap is forbidden or nearly so: its Kane energy 2|p|²/m is under 0.01 eV. The first transition at that point whose mean Kane energy is 1 eV or more lies 1.75 eV higher.", "Direct absorption that is under 1 per μm, but can still matter in a thick piece, begins at the least direct gap of 0.95 eV.", "Some polarisation reaches 1 per μm at 1.34 eV, and at 1.91 eV all of them do, a spread of 0.57 eV. By axis, it is first reached at 1.55 eV across c and 1.90 eV along c. In between, the strongest absorption falls back to 2.0 per μm, at 1.91 eV.", "Up to 8 eV, the mean ε₂, smoothed by 0.1 eV, has peaks of 1.3 at 3.9 eV and 1.6 at 5.2 eV.", "Light of 589 nm lies above the direct gap, so the index there is the real part of a complex one, which we haven't tested and which can change fast with the wavelength. The mean index rises by 0.0324 from 656 to 486 nm, for an Abbe number of 36.0, which doesn't count, since the crystal absorbs at or near those wavelengths.", "Sunlight (AM1.5G) offers 60.3 mA/cm² above the band gap of 0.71 eV, of which a film 500 nm thick on a mirror, with no reflection at its front, absorbs 28.6 by direct transitions. With only the radiative loss of a perfect absorber with that gap, a film's efficiency would be 10.8%. That is as uncertain as the absorption near the edge.", "The shift exceeds the gap that it corrects, so the strength of the absorption near the edge is uncertain. Where that absorption is strong, the index is uncertain too, even at long wavelengths. In a magnet one shift for all transitions is crude, and those within an ion's own shell, which colour many such crystals, are missing. If p, d or f levels of Sb form a band edge, spin–orbit coupling mixes them, which can brighten a weak or forbidden transition, though not one that parity forbids, and can shrink the spread between polarisations.", "The order of its spins splits polarisations that the given structure makes alike, so the spread of the onsets is unsure, and the birefringence may owe something to that order."]}, "run_times": {"this_property": ["HSE06 single point with band energies, 3 runs (30 atoms, 24 k-points, spin-polarised): from 98 s (bands at 4 k-points) to 2.0 min (bands at 5 k-points) on 16 vCPUs (AMD EPYC), summing to 5.3 min.", "PBEsol+U single point, 2 runs (30 atoms, 9 k-points, spin-polarised): 11 to 16 s each on 4 vCPUs (AMD EPYC).", "PBEsol+U search for the lowest filling of the orbitals (30 atoms, 9 k-points, spin-polarised, light settings): 10 s on 4 vCPUs (AMD EPYC).", "r²SCAN+U single point with independent-particle optics (30 atoms, 288 k-points, 259 bands, k·p interpolation between the k-points, spin-polarised): 5.4 min on 16 vCPUs (AMD EPYC).", "r²SCAN+U single point with independent-particle optics (30 atoms, 288 k-points, 1 k-point for the optics, 75 empty bands, spin-polarised): 1.9 min on 16 vCPUs (AMD EPYC).", "Together these used 3.4 vCPU-hours."]}}